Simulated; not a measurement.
{"property": "core-level binding energies and their shifts (XPS)", "surface": "fluorinated monoclinic HfO₂(001), with 7.6 bridging F per nm²", "species": "MeOH (methanol), adsorbed whole. Its O is bonded to 1 Hf of the surface. It donates 1 hydrogen bond.", "structure_from": "r²SCAN+rVV10 in our DFT code relaxed it, after a search with a learned potential. It's the lowest structure found in which the adsorbate stays whole, and its reactions, which may lead lower, weren't searched for. In that functional it lies at -1.54 eV from the clean slab and the free adsorbate.", "series": ["Core levels after adsorption of water and the alcohols, ROH, on fluorinated monoclinic HfO₂(001), with 7.6 bridging F per nm², changing the group R", "Core levels after adsorption of MeOH on monoclinic HfO₂(001), changing how the surface is ended"], "slab": "The slab was cut from the bulk crystal, with 4 trilayers, of which the lowest is held. Water was split on it, at places that were sought with the learned potential PET-MAD and ranked in r²SCAN+rVV10, and each OH was then replaced by F. Its back has the same ending, which is held too. Here its cell has 16 F, 57 O, 32 Hf, C and 4 H in all, on 1.06 nm², which makes 0.95 of the added species per nm². A form in which half of the F have changed places with O is lower by about 0.01 eV for each F. The clean face is metastable, as a rearranged form of a slab of 104 atoms lies about 0.2 eV lower in r²SCAN+rVV10.", "definition": "A binding energy is the energy that takes one electron out of that atom's core shell, with the other electrons relaxed and the nuclei held, as in the main line of an X-ray photoelectron spectrum (XPS). It counts from the clean face's vacuum level, with the substrate's own lines held where they are on the clean face, as spectra are aligned in practice. A measured spectrum counts from the sample's Fermi level, and so lies several eV lower, so it's the distances between the lines here, the substrate's included, that compare with one. A shift is this line less the other, so that a positive one is a higher binding energy. Its initial-state part is the change in the depth of the shell's Kohn–Sham level without a hole, and its final-state part is the rest, which is negative where the hole is better screened. Satellites, multiplets and vibrations are left out.", "method": "Plane-wave PAW DFT in VASP 6.6.1, in r²SCAN, HSE06 and PBEsol, all on that one structure, with a cutoff of 450 eV, real-space projectors, Gaussian smearing of 0.05 eV, the Γ point, and the Coulomb kernel cut off across the vacuum. The PAW files are F, O, Hf_sv_GW, C and H. Each energy is the difference of two self-consistent total energies, with and without the hole (ΔSCF). The hole is spherical and has no spin, and the rest of the core is frozen. The runs have no spin. The electron leaves the slab. Our own classical correction turns the thin slab, with a hole in every cell, into a thick solid with one hole. It treats the hole as a charge in a layered dielectric (after Komsa and Pasquarello, Phys. Rev. Lett. 110, 095505, 2013), whose permittivity is the slab's own answer to a field in r²SCAN. With a hole the bands' fillings are held, with few or no empty bands, so VASP's warnings of too few bands and of their order are expected. The energy is minimised until a step gains under 3 meV, or for at most 16 steps (twice, if those still gain over 30), in PBEsol from the ground state's orbitals, and then in each other functional from the last one's. That aims at the state which grows out of the ground state, though where the hole pulls an empty level down, electrons can drift into it. Charges are Bader's, from critic2, and count the hole's own. They're only a rough guide to a shift, since a hole makes its atom's basin swell, and the border between two atoms of one element moves easily. So a species' gain of Bader electrons overstates what the hole draws from the slab, most of all where its atom is bonded to the surface. A bond here is a distance within about 0.4 Å of the sum of two covalent radii.", "scale": "The calculation gives only differences, so each functional is made to match one measured line of each element, which no shift depends on: O 1s at 539.9 eV in H2O gas (as given by Ozaki et al., 2016); C 1s at 290.84 eV in CH4 gas (as given by Wang and Chong, 2025); Hf 4f7/2 at 14.2 eV from the Fermi level in hafnium (as given by the X-Ray Data Booklet), with HSE06 made to match r²SCAN on HfCl4 gas instead. ", "known_errors": "Our lab check was on OH, water and small molecules on oxides, half of them on TiO₂. r²SCAN missed 14 measured shifts between two lines of one element in one sample by 0.30 eV on average, or 11% of their mean size (HSE06 by 0.31 eV and PBEsol by 0.29 eV), and by 1.1 at most, and had the right sign in 14 of the 14 of 0.2 eV or more. It missed 4 distances between lines of unlike elements by 0.34 eV on average, or 0.16% (HSE06 by 0.26 eV and PBEsol by 0.53 eV), and by 0.5 at most. That met our own marks. It had no case like this one, with such a species on this sort of substrate, so these values' errors may be larger. A transition metal's own line in a compound is less sure: r²SCAN missed 6 measured shifts of Ti, Cr, Fe and Co between gases by 0.45 eV on average, or 18% (HSE06 by 0.30 eV). The scale of Hf is set in a metallic crystal, and carries over to other materials less well. On such scales r²SCAN's binding energies of gases were off from measurements by -0.1 to +0.1 eV for Sn, -1.2 to -0.3 eV for Ti, -1.1 to -0.3 eV for Cr, +0.3 to +0.4 eV for Fe and +0.2 to +0.9 eV for Co (at most 0.3%), and no other element was tested. A distance between such a line and another element's has that error too, and shifts between like compounds should be surer. On the molecules by which we chose the PAW files, r²SCAN's shifts differed on average from those of all-electron PySCF, whose whole core relaxes, by 0.03 eV for O (2%; 8 molecules; 0.05 eV in the final-state part alone), 0.05 eV for C (1%; 10 molecules; 0.03 eV in the final-state part alone) and 0.04 eV for Hf (2%; 3 molecules; 0.25 eV in the final-state part alone). In tests on a few insulators and semiconductors, a line moved by 0.03 eV on average and 0.16 at most with the holes twice as far apart, at the same coverage (21 holes, in PBEsol); by 0.03 eV on average and 0.10 at most with a thicker slab (9 holes, in PBEsol); by 0.01 eV on average and 0.08 at most with a finer k-mesh (15 holes, in PBEsol); by 0.03 eV on average and 0.13 at most with a cutoff of 600 eV and exact projectors (9 holes, in r²SCAN). Between our thin slabs of one compound, the distance of the substrate's own lines from each other varies by up to about 0.4 eV (0.7 in SrTiO₃). No shift of a surface species from a free molecule was checked against measurements, and such a one also has the error of the face's vacuum level. The lines are for this coverage, and include the field of the species in the other cells. In three PBEsol tests outside metals, a quarter of the coverage moved a line by 0.14 to 0.37 eV, or 14 to 27% of the species' change to the vacuum level. A line also depends on its structure: bonds 0.02 Å shorter moved one molecule's Hf 4f by 0.22 eV.", "substrate": {"about": "Its own lines are of a hole on one atom near the clean slab's middle, which is only 5 Å under its outermost atoms, moved by their initial-state shifts to the mean of that element's atoms there.", "binding_energy_eV": {"Hf 4f7/2": {"r²SCAN": 22.56, "HSE06": 22.59, "PBEsol": 22.15}, "O 1s": {"r²SCAN": 536.44, "HSE06": 536.48, "PBEsol": 536.52}}, "standard_deviation_of_those_atoms'_levels_in_r²SCAN_eV": {"Hf": 0.04, "O": 0.17}, "electronic_permittivity_in_the_slab's_middle_in_r²SCAN": 4.3, "change_of_the_vacuum_level_from_the_clean_face's_in_r²SCAN_eV": -0.64}, "lines": [{"line": "O 1s", "atom": "O1", "which_is": "O in MeOH, bonded to H and C, and to Hf of the surface", "atoms_like_it_with_itself": 1, "bond_lengths_ang": {"H": [0.98], "C": [1.44], "surface Hf": [2.24]}, "hydrogen_bonds": ["donated to O, 1.91 Å from the H"], "height_over_the_clean_face's_outermost_heavy_atom_ang": 0.9, "binding_energy_eV": {"r²SCAN": 539.39, "HSE06": 539.43, "PBEsol": 539.38}, "shifts": [{"from": "the substrate's own line", "eV": {"r²SCAN": 2.95, "HSE06": 2.95, "PBEsol": 2.86}, "initial-state_part_in_r²SCAN_eV": 1.33, "final-state_part_in_r²SCAN_eV": 1.62}, {"from": "free MeOH's O bonded to H and C", "eV": {"r²SCAN": 0.29, "HSE06": 0.33, "PBEsol": 0.2}, "initial-state_part_in_r²SCAN_eV": 2.26, "final-state_part_in_r²SCAN_eV": -1.97}], "in_r²SCAN": {"bader_charge_without_and_with_the_hole_e": [-1.25, -0.78], "species'_gain_of_bader_electrons_with_the_hole": 0.18, "correction_for_the_hole's_images_already_included_eV": 3.23}}, {"line": "C 1s", "atom": "C2", "which_is": "C in MeOH, bonded to 3 H and O", "atoms_like_it_with_itself": 1, "bond_lengths_ang": {"H": [1.08, 1.09, 1.09], "O": [1.44]}, "height_over_the_clean_face's_outermost_heavy_atom_ang": 1.8, "binding_energy_eV": {"r²SCAN": 292.48, "HSE06": 292.54, "PBEsol": 292.35}, "shifts": [{"from": "free MeOH's C bonded to 3 H and O", "eV": {"r²SCAN": -0.02, "HSE06": 0.01, "PBEsol": -0.13}, "initial-state_part_in_r²SCAN_eV": 1.29, "final-state_part_in_r²SCAN_eV": -1.31}], "in_r²SCAN": {"bader_charge_without_and_with_the_hole_e": [0.41, -0.6], "species'_gain_of_bader_electrons_with_the_hole": 0.12, "correction_for_the_hole's_images_already_included_eV": 3.42}}, {"line": "Hf 4f7/2", "atom": "Hf3", "which_is": "surface Hf bonded to 4 O and 2 F, and to O of the species", "atoms_like_it_with_itself": 1, "bond_lengths_ang": {"O": [1.94, 2.05, 2.17, 2.26], "F": [2.1, 2.17], "species O": [2.24]}, "height_over_the_clean_face's_outermost_heavy_atom_ang": -1.0, "binding_energy_eV": {"r²SCAN": 22.71, "HSE06": 22.75, "PBEsol": 22.3}, "shifts": [{"from": "the substrate's own line", "eV": {"r²SCAN": 0.15, "HSE06": 0.16, "PBEsol": 0.15}, "initial-state_part_in_r²SCAN_eV": -0.17, "final-state_part_in_r²SCAN_eV": 0.32}], "in_r²SCAN": {"bader_charge_without_and_with_the_hole_e": [2.67, 2.85], "correction_for_the_hole's_images_already_included_eV": 2.88}}], "agreement_of_the_functionals": {"shifts_whose_sign_they_agree_on": 3, "shifts_whose_sign_they_disagree_on": 0, "other_shifts_within_0.1_eV_of_zero_in_one_or_more": 1, "their_mean_span": "0.09 eV, or 11% of the shifts' mean size"}, "clean_face's_top_atoms'_binding_energies_in_r²SCAN_eV": ["Hf bonded to 4 O and 2 F, 1.1 Å deep: 22.73", "O bonded to 2 Hf, 0.2 Å deep: 535.68", "Hf bonded to 5 O and 2 F, 1.4 Å deep: 22.87", "O bonded to 3 Hf, 1.7 Å deep: 536.38", "O bonded to 4 Hf, 2.5 Å deep: 536.84"], "structure": {"about": "In Å, with z along the outward normal. The atoms with lines are numbered, and the rest of the species and the slab's nearest atoms follow.", "cell_ang": [[10.179, 0.0, 0.0], [0.0, 10.368, 0.0], [0.0, 0.0, 24.0]], "atoms": ["O1 0.00 0.00 0.00", "C2 -0.27 1.05 0.96", "Hf3 -1.16 -0.48 -1.86", "H 0.15 0.76 1.92", "H 0.15 1.99 0.62", "H -1.35 1.14 1.02", "H 0.97 -0.03 -0.19", "O 2.55 0.57 -1.07", "O -2.53 0.63 -1.06", "O 0.15 0.89 -2.64", "F -2.19 -1.99 -0.82", "O -1.71 -2.02 -3.29", "F 0.51 -1.84 -1.59", "O -2.20 0.52 -3.59", "F 0.48 3.43 -1.49", "F 2.94 -2.02 -0.86", "F -2.13 3.18 -0.87", "Hf 1.84 1.99 -2.29", "Hf -3.25 1.98 -2.26", "F 2.96 3.14 -0.89", "Hf -3.21 -3.18 -2.23", "Hf -0.62 1.60 -4.52", "Hf 3.88 -0.53 -1.99", "Hf -2.82 -1.02 -4.93"]}, "run_times": ["the ground state of a slab in VASP, in PBEsol and then r²SCAN and then HSE06, with its answer to a field (110 atoms): 1,800 s on 16 vCPUs (AMD EPYC).", "a core hole of a slab in VASP, in PBEsol and then r²SCAN and then HSE06, 3 runs (110 atoms): 1,317 to 1,903 s each on 16 vCPUs (AMD EPYC)."]}